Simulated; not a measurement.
{"formula": "MoP2O7", "space_group": "C2", "property": "a calculation that gave no result", "of": {"calculation": "magnetocrystalline anisotropy", "settings": {"functional": "r2SCAN", "self-consistent": false}}, "method": {"name": "magnetocrystalline anisotropy, for the crystal as relaxed in r²SCAN+U (U = 2.7 eV on Mo)", "program": "dft"}, "notes": ["The remaining notes are on the crystal's structure and ground state.", "The gap in r²SCAN+U may be too narrow, but a U on Mo or W can also open a gap in a crystal that is really a metal.", "r²SCAN+U can choose the wrong magnetic order, or give one to a crystal that really has none."], "structure": {"cell": {"a": 6.612, "b": 8.116, "c": 4.6, "beta": 101.83}, "sites": [["Mo", "2a", 0, 0, 0], ["P", "4c", 0.1996, 0.3441, 0.416], ["O", "2b", 0, 0.4267, 0.5], ["O", "4c", 0.1398, 0.1775, 0.2783], ["O", "4c", 0.1414, 0.8256, 0.2976], ["O", "4c", 0.2407, 0.9642, 0.8078]], "relaxed_in": "r²SCAN+U (U = 2.7 eV on Mo)", "starting_structure": "a calculated one from the Materials Project"}, "ground_state": {"method": "r²SCAN+U", "program": "dft", "energy_above_hull_meV_per_atom": 20, "magnetic_order": "antiferromagnetic"}, "notes_on_the_results": {"notes": ["The anisotropy is not settled, since second variation couldn't be solved, and self-consistent runs alone aren't made for an order of so low a symmetry. The finest k-mesh has 75 points, with a smearing of 0.05 eV.", "The remaining notes are on the crystal's structure and ground state.", "The crystal lies 20 meV per atom above another structure of this formula, one from the Materials Project in space group P2_1."]}, "run_times": {"this_calculation": ["r²SCAN single point with force-theorem magnetic anisotropy, stopped by an error (20 atoms, 45 k-points, spin-polarised): 31 s on 16 vCPUs (AMD EPYC).", "r²SCAN single point (20 atoms, 45 k-points, spin-polarised): 33 s on 4 vCPUs (AMD EPYC).", "r²SCAN single point (20 atoms, 75 k-points, spin-polarised): 16 s on 16 vCPUs (AMD EPYC).", "pymatgen, Ewald sums of magnetic dipoles: 1 s on 4 vCPUs (AMD EPYC).", "Together these used 15 vCPU-minutes."]}}